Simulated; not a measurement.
{"formula": "LaYGe2", "space_group": "Pmc2_1", "property": "magnetic ground state among collinear orders", "method": {"name": "r²SCAN", "program": "dft", "known_error": "On metals with no moment on V to Ni or in an f shell in our tests, it told rightly whether a magnet has a net moment or is an antiferromagnet in 4 of 7, gave moments to 7 of 18 that have no magnetic order, and made weak magnets' moments several times too large. Its competing phases and elements may have used any of our builds. Put on one zero, their energies agreed within 0.13 meV per atom in nine of ten, but about one magnetic run in fifty ended in another state."}, "notes": ["The moments are spins alone, and a site's is that within a sphere whose radius is about 0.4 of its atom's shortest bond."], "caution": "Some of these results are doubtful; see the notes after them.", "values": {"magnetic_order": "ferromagnetic", "kind_of_order_is_decided_in_this_method": false, "net_moment_μB_per_formula_unit": 0.25, "magnetisation_T": 0.03, "site_moments_μB": {"La": 0.04, "Y": 0.05}, "spin_polarisation_at_fermi_level_percent": -3, "list_of_orders": [{"order": "parallel spins", "energy_meV_per_magnetic_atom": 0}, {"order": "no moments", "energy_meV_per_magnetic_atom": 2.6}]}, "structure": {"cell": {"a": 4.051, "b": 5.976, "c": 8.255}, "sites": [["La", "2a", 0, 0.132, 0], ["Y", "2b", 0.5, 0.37, 0.3612], ["Ge", "2a", 0, 0.3934, 0.6402], ["Ge", "2b", 0.5, 0.1223, 0.7173]], "relaxed_in": "r²SCAN", "starting_structure": "a calculated one from the Alexandria database"}, "ground_state": {"method": "r²SCAN", "program": "dft", "energy_above_hull_meV_per_atom": 51}, "notes_on_the_results": {"notes": ["By their coarse meshes of k-points, the list's energies can be several meV off.", "The polarisation is averaged over about 0.1 eV, and is negative since it favours the minority spin.", "The magnetic order is undecided, since the lowest states are too close to rank with confidence. The values are for one of them. DFT often gives a metal weak moments that the real one lacks, so this one's may not be real.", "No state is clearly lower than this one, of those found from seven collinear starts. The list's distances and energies, per La or Y atom, are from rougher runs with fewer k-points, on the structure relaxed from parallel spins. With the full k-points, and relaxed only where that promised a gain, the best other state lies 2.0 meV per La or Y atom higher. One rougher run, whose opposed spins are slight within the atomic spheres, ended 1.4 meV per La or Y atom above parallel spins, and isn't counted among the other states."]}}